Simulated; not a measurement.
{"what": "the O 1s XPS line at a defect", "defect": "La in place of Zr", "place": "2.9 Å from the electrode's outer plane at interface 2", "stack": "orthorhombic Hf₀.₅Zr₀.₅O₂ between TiN(111) electrodes with 5.6 more O per nm²", "series": ["XPS lines: Impurities in place of the oxide's cation at interface 2, in a stack of orthorhombic Hf₀.₅Zr₀.₅O₂ between TiN(111) electrodes with 5.6 more O per nm², by the element", "XPS lines: La in place of the oxide's cation at the interface, for orthorhombic Hf₀.₅Zr₀.₅O₂ between electrodes, by the electrode"], "model": "The clean cell has 374 atoms and an area of 160 Å², with sides of 15.2 and 10.5 Å. It repeats the electrode and the oxide with no vacuum, so it's a shorted capacitor with two interfaces, whose outer planes of metal are 18.1 Å apart. The electrode is 7 atomic planes of rock-salt TiN(111), ending in Ti. It's strained by +1.6% and +1.3% in the plane, to fit the oxide, which has r²SCAN's lattice. The oxide has 9 O atoms beyond its formula for each interface. Its interior is polarised across the layers, from interface 2 towards interface 1, and its planes of Hf and Zr alternate. From interface 1 to 2, its planes of 12 cations have 20, 24, 25, 24, 24, 24 and 21 O atoms before, between and after them. The oxide's first layer at interface 1 is polarised the other way, which makes a head-to-head wall about 5 Å in, with an extra O atom. The learned potential PET-MAD annealed its faces from 2200 K, with springs that kept the electrode whole and the layers from mixing. r²SCAN took the lowest of 3 such stacks, tried 14 local disturbances on it (none of the last round lowered it by over 0.06 eV), and relaxed its atoms and period. It is one model, and a real interface has many structures. The Zr atoms at the head-to-head wall can trap electrons, which then count in the charge state of a defect beside them.", "method": "XPS binding energies by ΔSCF in VASP 6.6.1, with plane waves to 420 eV and PAW potentials, in the meta-GGA r²SCAN, the meta-GGA LAK and the GGA PBEsol, each self-consistent. A binding energy is the total energy with one core electron taken from one atom, less the ground state's, with the atoms held. The valence electrons relax about the hole. The hole is spherical and has no spin, and the other core electrons are frozen, so there are no multiplets, spin–orbit splittings, satellites or widths. The structures were relaxed beforehand in our DFT code's r²SCAN. The runs have the one k-point (¼, ¼, 0), 0.2 eV of Gaussian smearing and no spin. The electron goes to the Fermi level, so the cell stays neutral. The hole's periodic images are removed by this study's own model of a Gaussian charge between grounded plates, with the oxide's calculated optical permittivity. The metal's electrons screen the hole, partly on its own atom, whose gain is counted in the bands within about 1 eV of the Fermi level. Holes are made only in the metal and within about 5.5 Å of it, since in so small a cell a further one and its images can pull the oxide's conduction band down to the Fermi level. The defect has the lowest form that a search found near its site, from starts that were built by rule or proposed by learned potentials. It's named as it was built, and its bonds show what it became. Only a few of the added and near atoms have a hole. Most near ones were picked for a bond to an added atom or for the largest change of their potential in our DFT code, so they aren't typical. The Fermi level sets its charge. Its own images are removed by that model too, with the static permittivity and a charge that is fitted to the far atoms' levels. The PAW files are Hf_sv_GW, La, N, O, Ti_sv and Zr_sv. Where mixing didn't settle, a run went on by direct minimisation, and any error from FEXCP is that first try's.", "known_errors": "Against measurements, this study's HSE06 values (r²SCAN's at metals) were off on average by 0.32 eV (28.4%) in 55 shifts of atoms at interfaces or defects (with the right sign in 50 of the 51 of 0.3 eV or more), 0.33 eV (12.1%) in 16 shifts between layers (with the right sign in 16 of the 16 of 0.3 eV or more) and 0.42 eV (42% of a typical shift of 1 eV) in 38 lines counted from another element's or from a metal's Fermi level. Our marks are 25% with nine right signs in ten for each of the first two groups, and 0.5 eV for the third. By those, the first misses. Without GeO₂'s values, whose miss led us to change Ge's PAW file, the first group was 0.29 eV (26.6%) off, and the first misses. 49 more measured values have no calculated one. A measured peak's assignment to a bonding is itself often inferred, and some were measured on another shell, as Ga's and Ge's 3d. Of the shifts in the first two groups, O's 12 were 0.50 eV (32.1%) off. As a test of the frozen core, HSE06's shifts between gas molecules were set against all-electron ΔSCF in PySCF: O 1s was, on average over 15 shifts, 0.02 eV (1%) off. The oxide's binding energies include this model's interface dipole, and are probably too high: against 18 measurements, such stacks' barriers for electrons in our DFT code's HSE06 were 0.8 eV off on average (25%) with oxidised interfaces and 1.3 eV (42%) with stoichiometric ones, mostly too low. In r²SCAN, in two stacks on Ru, a 4 × 4 mesh of k-points lowered the metal's line by 0.12 to 0.13 eV, which can be most of a metal atom's shift, and six of the oxide's by up to 0.06 eV (6% of a shift of 1 eV). In four stacks, twice the area moved eight of the oxide's lines by −0.07 to +0.12 eV. It raised most those whose hole draws part of an electron into the oxide, as happens where the barrier is low. ", "notes": ["The oxide's first layer at interface 1 is polarised the other way, which makes a head-to-head wall about 5 Å in, with an extra O atom. The Zr atoms at the head-to-head wall can trap electrons, which then count in the charge state of a defect beside them.", "No value is given where the hole and its periodic images pull an empty level of the oxide down to the Fermi level, and so draw electrons from the metal, which sudden photoemission need not do. That is so in r²SCAN, LAK and PBEsol for O186 in the clean stack and O174 in the clean stack.", "No hole was made on La, as in tests that pulled its empty 4f shell under the filled levels, and didn't converge."], "conventions": "A shift is positive where the binding energy is higher, and counts from a layer's mean line in the clean stack: O 1s from that of the orthorhombic Hf₀.₅Zr₀.₅O₂. A mean line is that of the layer's regular inner atoms, with their mean initial state and the mean screening of up to three of them. In the oxide they are those 3 to 5.5 Å from the metal, which screens them more than it would a thick film, and so unevenly that this zero is uncertain by a few tenths of an eV. A shift's initial-state part is that of the core's Kohn–Sham level in the ground state, and its final-state part is the rest, which comes from how the hole is screened. Each binding energy is calculated as a difference from the same line in a gas, and put on an absolute scale by the measured O 1s at 539.9 eV in H₂O (as given in Huang, J. Chem. Theory Comput., 20, 7990, 2024). A shift uses no measured value. Bader charges are our DFT code's, in r²SCAN, without the hole. Atoms keep their numbers in the clean stack. A depth counts from the plane that divides two layers, which an interface's own atoms can lie on either side of. Added atoms follow the last. A change is an atom's binding energy with the defect, less its own in the clean stack. Places in Å count from the defect's centre, with z across the layers.", "mean_lines_of_the_clean_stack": [{"line": "O 1s", "layer": "orthorhombic Hf₀.₅Zr₀.₅O₂", "inner_atoms": 49, "of_which_a_hole_counts_in_the_mean": 1, "shift_eV": "the zero", "O 1s binding energy from the Fermi level, eV": {"r²SCAN": 531.78, "LAK": 531.75, "PBEsol": 531.77}, "standard_deviation_of_their_initial_state_shifts_in_PBEsol_eV": 0.37, "part of the line that is screening by the other layers, in the continuum model, eV": -0.31}], "the_same_atoms_in_the_clean_stack": [{"atom": "O316", "place": "4.0 Å into the orthorhombic Hf₀.₅Zr₀.₅O₂ from the electrode's outer plane at interface 2", "bonds_angstrom": {"Zr342": 2.069, "Hf303": 2.144, "Zr339": 2.345, "Hf306": 2.408}, "bader_charge": -1.36, "O 1s shift, eV": {"r²SCAN": -0.1, "LAK": -0.07, "PBEsol": -0.11}, "parts_of_PBEsol's_shift_eV": {"initial_state": -0.06, "final_state": -0.05}, "O 1s binding energy from the Fermi level, eV": {"r²SCAN": 531.69, "LAK": 531.68, "PBEsol": 531.66}, "its_gain_of_electrons_with_the_hole_in_r²SCAN": 0.0}, {"atom": "O330", "place": "3.8 Å into the orthorhombic Hf₀.₅Zr₀.₅O₂ from the electrode's outer plane at interface 2", "bonds_angstrom": {"Zr342": 1.988, "Hf307": 2.083, "Zr341": 2.188}, "bond_angles_degrees": [106, 126, 126], "bader_charge": -1.32, "O 1s shift, eV": {"r²SCAN": -0.35, "LAK": -0.33, "PBEsol": -0.35}, "parts_of_PBEsol's_shift_eV": {"initial_state": -0.36, "final_state": 0.01}, "O 1s binding energy from the Fermi level, eV": {"r²SCAN": 531.43, "LAK": 531.42, "PBEsol": 531.43}, "its_gain_of_electrons_with_the_hole_in_r²SCAN": 0.0}], "with_the_defect": [{"place": "2.9 Å into the orthorhombic Hf₀.₅Zr₀.₅O₂ from the electrode's outer plane at interface 2", "new_bonds_angstrom": {"Hf305–O330": 2.63, "O316–La375": 2.36, "O319–La375": 2.44, "O329–La375": 2.38, "O330–La375": 2.26, "O348–La375": 2.96, "O355–La375": 2.48, "O368–La375": 2.25}, "atoms_with_a_hole": [{"atom": "O316", "which": "bonded to the added La", "place": "4.1 Å into the orthorhombic Hf₀.₅Zr₀.₅O₂ from the electrode's outer plane at interface 2", "bonds_angstrom": {"Hf303": 2.108, "Zr339": 2.215, "Hf306": 2.328, "La375": 2.356}, "bader_charge": -1.37, "O 1s shift, eV": {"r²SCAN": -0.45, "LAK": -0.44, "PBEsol": -0.43}, "parts_of_PBEsol's_shift_eV": {"initial_state": -0.44, "final_state": 0.01}, "O 1s binding energy from the Fermi level, eV": {"r²SCAN": 531.33, "LAK": 531.31, "PBEsol": 531.34}, "its_gain_of_electrons_with_the_hole_in_r²SCAN": 0.0, "change_eV": {"r²SCAN": -0.36, "LAK": -0.36, "PBEsol": -0.33}, "parts_of_PBEsol's_change_eV": {"initial_state": -0.38, "final_state": 0.05}}, {"atom": "O330", "which": "bonded to the added La", "place": "4.0 Å into the orthorhombic Hf₀.₅Zr₀.₅O₂ from the electrode's outer plane at interface 2", "bonds_angstrom": {"Hf307": 2.012, "Zr341": 2.129, "La375": 2.256, "Hf305": 2.633}, "bader_charge": -1.34, "O 1s shift, eV": {"r²SCAN": -0.67, "LAK": -0.65, "PBEsol": -0.63}, "parts_of_PBEsol's_shift_eV": {"initial_state": -0.7, "final_state": 0.07}, "O 1s binding energy from the Fermi level, eV": {"r²SCAN": 531.12, "LAK": 531.1, "PBEsol": 531.14}, "its_gain_of_electrons_with_the_hole_in_r²SCAN": 0.0, "change_eV": {"r²SCAN": -0.32, "LAK": -0.32, "PBEsol": -0.29}, "parts_of_PBEsol's_change_eV": {"initial_state": -0.34, "final_state": 0.05}}], "near_atoms_angstrom": {"La375": [0.0, 0.0, 0.0], "O368": [0.55, 1.1, 1.88], "O330": [1.58, -1.11, -1.16], "O316": [-1.52, 1.25, -1.29], "O329": [1.13, 1.86, -0.98], "O319": [-1.19, -1.66, -1.33], "O355": [-1.1, -1.56, 1.58], "O348": [2.01, -1.48, 1.59], "Ti15": [0.58, -0.64, 2.96], "O351": [-2.41, 1.3, 1.57], "Hf303": [-2.37, -0.2, -2.56], "Hf306": [0.02, 2.45, -2.56], "Zr337": [-2.51, -2.54, 0.06], "O294": [1.05, 0.71, -3.38], "O326": [-3.42, -0.83, -0.86], "Ti12": [-0.95, 2.07, 2.89], "Zr339": [-2.46, 2.78, 0.02]}, "PBEsol's initial-state changes of the near atoms' lines, with no hole, eV": {"O368 1s": -0.38, "O330 1s": -0.34, "O316 1s": -0.38, "O329 1s": -0.32, "O319 1s": -0.24, "O355 1s": -0.24, "O348 1s": 0.08, "Ti15 2p": -0.14, "O351 1s": 0.0, "Hf303 4f": -0.17, "Hf306 4f": -0.17, "Zr337 3d": -0.12, "O294 1s": -0.07, "O326 1s": -0.09, "Ti12 2p": 0.04, "Zr339 3d": -0.06}}], "agreement_of_the_functionals_on_the_changes": {"margin": 0.1, "all methods": {"on_each_atom's_sign": {"agree": 2, "disagree": 0}, "on_each_pair's_order": {"agree": 0, "disagree": 0, "too_close_to_tell": 1}}, "LAK against r²SCAN": {"on_each_atom's_sign": {"agree": 2, "disagree": 0}, "on_each_pair's_order": {"agree": 0, "disagree": 0, "too_close_to_tell": 1}, "mean_difference": 0.0, "mean_absolute_difference_as_percent_of_the_mean_size": 0.0, "mean_absolute_difference_in_changes_between_atoms_as_percent_of_their_mean_size": null}, "PBEsol against r²SCAN": {"on_each_atom's_sign": {"agree": 2, "disagree": 0}, "on_each_pair's_order": {"agree": 0, "disagree": 0, "too_close_to_tell": 1}, "mean_difference": 0.03, "mean_absolute_difference_as_percent_of_the_mean_size": 8.8, "mean_absolute_difference_in_changes_between_atoms_as_percent_of_their_mean_size": null}}, "median minutes for one hole on 32 CPUs, with each functional starting from the last one's orbitals": {"PBEsol": 24.2, "r²SCAN": 16.5, "LAK": 18.8}, "run_times": ["single points of the ground state in VASP, in PBEsol, then r²SCAN, then LAK, 2 runs (374 atoms): 4,543 to 5,220 s each on 32 vCPUs (AMD EPYC).", "single points with a core hole in VASP, in PBEsol, then r²SCAN, then LAK, 7 runs (374 atoms): 2,701 to 10,112 s each on 32 vCPUs (AMD EPYC, Intel Xeon)."]}